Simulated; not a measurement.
{"material": "amorphous Mo₇₇Si₂₃", "nominal_atomic_percent": {"Mo": 77.0, "Si": 23.0}, "how_its_cells_were_made": "The learned potential PET-MAD-S 1.6 cooled 6 melts of about 100 atoms (starting temperature 2300 to 2700 K) at 25 to 30 K/ps, with its pressure corrected to DFT's, to 45% of their starting temperature, and then to 300 K in a few ps. VASP, in r²SCAN at one k-point, without spin, then relaxed each glass's atoms and volume at 0 K. So fast a quench leaves more disorder than a real glass has, and the composition may really crystallise or unmix.", "cell": "Number 6 of 6. One cell's values scatter about the glass's.", "atoms_in_the_cell": {"Mo": 77, "Si": 23}, "structure": {"method": "A learned potential's quench, relaxed in r²SCAN by VASP.", "cubic_cell_side_angstrom": 11.494, "positions_angstrom": {"Mo": [[9.04, 10.58, 7.27], [9.94, 5.55, 5.61], [8.88, 2.67, 4.55], [3.12, 3.07, 0.01], [3.63, 8.88, 10.16], [8.67, 9.53, 3.01], [4.87, 0.49, 4.28], [4.89, 4.33, 9.91], [5.33, 7.15, 11.14], [1.22, 1.32, 1.7], [5.1, 5.55, 5.6], [6.07, 10.08, 11.17], [3.89, 0.98, 6.68], [6.24, 2.56, 5.83], [3.71, 9.51, 7.3], [1.5, 0.11, 5.88], [2.13, 2.0, 4.11], [10.31, 11.16, 9.78], [1.11, 7.08, 0.09], [9.26, 8.51, 8.91], [4.62, 6.76, 8.15], [0.36, 6.21, 9.01], [3.44, 1.82, 9.17], [10.4, 10.41, 5.04], [0.28, 3.86, 4.78], [3.78, 5.25, 1.33], [7.45, 6.97, 3.94], [6.09, 10.88, 6.64], [8.55, 3.77, 7.41], [3.68, 9.73, 4.59], [5.82, 1.55, 11.0], [6.25, 8.77, 8.5], [0.87, 10.39, 3.26], [1.62, 3.7, 9.22], [2.27, 10.86, 9.07], [10.35, 2.14, 11.41], [10.4, 1.52, 6.51], [2.92, 5.96, 10.08], [3.92, 3.83, 7.39], [10.13, 4.21, 9.71], [9.07, 4.95, 3.21], [8.97, 9.71, 0.3], [7.11, 5.79, 1.1], [7.41, 5.91, 9.55], [1.91, 7.92, 3.08], [8.97, 1.69, 9.13], [0.05, 5.81, 2.38], [6.22, 9.53, 3.94], [3.12, 7.31, 5.62], [6.78, 11.4, 1.91], [1.85, 7.98, 8.14], [10.77, 3.04, 2.43], [8.15, 8.76, 5.76], [4.87, 7.06, 2.98], [1.93, 9.91, 0.69], [7.87, 0.11, 4.67], [6.04, 2.01, 8.4], [4.55, 9.53, 1.77], [7.6, 3.5, 10.47], [11.09, 8.61, 1.56], [7.41, 6.64, 6.92], [9.88, 6.84, 11.08], [10.73, 7.95, 6.86], [7.99, 2.71, 1.58], [0.12, 10.3, 7.63], [0.6, 4.39, 0.11], [0.32, 1.53, 8.51], [3.78, 0.17, 0.09], [10.53, 7.96, 4.12], [2.95, 5.05, 3.98], [7.48, 11.05, 9.24], [1.88, 5.34, 6.93], [5.96, 4.4, 3.22], [0.16, 9.06, 10.27], [1.21, 1.04, 10.76], [4.21, 2.18, 2.21], [9.64, 0.49, 2.39]], "Si": [[0.86, 6.36, 4.82], [7.94, 1.28, 6.92], [11.16, 11.02, 0.69], [1.81, 3.77, 2.23], [9.53, 6.06, 8.16], [9.12, 7.16, 1.96], [7.51, 4.73, 5.28], [6.25, 4.56, 7.76], [11.15, 3.93, 7.37], [5.55, 8.15, 5.96], [5.7, 3.72, 0.78], [1.21, 9.04, 5.49], [7.58, 8.04, 10.72], [9.47, 4.57, 0.66], [3.27, 7.66, 0.94], [6.81, 8.4, 1.63], [1.74, 2.63, 6.65], [6.64, 1.96, 3.41], [11.22, 1.2, 4.17], [3.07, 11.38, 2.59], [8.26, 0.66, 11.48], [4.21, 3.1, 4.77], [4.9, 11.14, 9.08]]}}, "density": {"method": "The volume that VASP's r²SCAN gave after the learned potential's quench.", "known_error": "Against 31 measured amorphous metals it was 3% high on average, and its root-mean-square error in a change was 9%.", "g_per_cm3": 8.79}, "resistivity": {"method": "Calculated by the Kubo–Greenwood formula, in r²SCAN without spin, by our plane-wave PAW DFT code, at 500 eV on a shifted 3×3×3 mesh. The formula's delta function is broadened to a half-width of 0.1 eV at 1/e of its height. The conductivity is averaged over the axes. The structure is VASP's relaxed one, with no thermal motion, so the temperature enters only by the Fermi function. Spin–orbit coupling, localisation beyond the cell, and a real sample's impurities, voids and surfaces are left out.", "known_error": "It narrowly missed our bar on 93 measured amorphous metals with under 40% of Mn, Fe and Co. It was about 10% low on average, and the root-mean-square error of the logarithm was 26% (32% among films), against 53% for one constant. By a split made afterwards, the 71 that are based on transition metals give 21% against 28%, with 83% of clearly different pairs in the right order, where our bar is 85%. All ten that measure over 300 µΩ cm came out at 0.4 to 0.7 of that. Only one of the 93 held nitrogen, and none was a boride or phosphide of an early transition metal.", "at_300_k_microohm_cm": 136.0, "at_other_broadenings_microohm_cm": {"0.05 eV": 138.0, "0.2 eV": 137.0, "0.4 eV": 131.0}, "notes_on_the_results": {"cautions": ["Among the checked alloys that were calculated at 100 to 200 µΩ cm, one constant did as well as this method (22%), so a small difference from another such alloy may not be real."]}}, "density_of_states": {"method": "Our sums over the same levels, in r²SCAN without spin, by our plane-wave PAW DFT code, each broadened by exp(−x²/s²) with s = 0.15 eV, and counting both spins.", "known_error": "It wasn't checked against measurements. A measured Sommerfeld coefficient is larger than the bare one, by the electrons' coupling to vibrations and spins.", "at_the_fermi_level_per_ev_and_atom": 0.66}, "run_times": ["r²SCAN ground state and Kubo–Greenwood sums in our DFT code (100 atoms): 220 s on 16 vCPUs (AMD EPYC)."]}